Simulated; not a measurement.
{"formula": "CrF3", "space_group": "C2/m", "property": "magnetic ordering temperature, exchange couplings and magnons", "method": {"name": "r²SCAN+U+rVV10 (U = 1 eV on Cr) fit to collinear orders' energies, with a classical Monte Carlo", "program": "The DFT code and UppASD 6.0.2", "known_error": "On oxides and fluorides with a U it was mostly too low, and came within a quarter of the measured ordering temperature for 7 of 9 in our first test but only 1 of 11 in a second, where it gave 0.1 to 2 times the measured one, and it was far too high for a ferromagnetic iodide."}, "notes": ["These values belong to the calculated collinear order, which may well not be the real one, and another order would have others.", "The couplings are from the energies of collinear orders, with the relaxed crystal held. 16 runs were made, in cells of up to 16 atoms. The k-meshes have 42 to 96 points.", "The model leaves out anisotropy, which can hold a collinear order against a small gain.", "The Curie–Weiss temperature is much rougher than an ordering temperature, and can have the wrong sign where couplings compete.", "A coupling's neighbours are the number of such pairs that an atom of its first site has, on average.", "With the same couplings, quantum spins S would have mean-field and Curie–Weiss temperatures (S + 1)/S times as large as these classical ones.", "With a U the couplings and magnons may still be too strong. Classical spins order too low, which can hide that in the temperature.", "The remaining notes are on the crystal's structure and ground state.", "In our tests on five chlorides and bromides, the gap in r²SCAN with a U was up to 1.5 eV too narrow. We have tested no fluoride, whose gap may be several eV too narrow.", "r²SCAN+U+rVV10 can choose the wrong magnetic order, or give one to a crystal that really has none."], "caution": "The crystal's structure or ground state is in some doubt; see the notes after the results.", "values": {"curie_temperature_K": null, "mean_field_temperature_K": null, "curie_weiss_temperature_K": 47, "model_keeps_the_order": false, "magnon_bandwidth_meV": null, "mean_spins_with_what_they_induce_μB": {"Cr": 3.0}, "chief_couplings": [{"pair": "Cr–Cr", "distance_Å": 2.95, "neighbours": 1, "J_meV": 4.14}, {"pair": "Cr–Cr", "distance_Å": 2.95, "neighbours": 2, "J_meV": 4.01}, {"pair": "Cr–Cr", "distance_Å": 4.68, "neighbours": 2, "J_meV": -0.06}, {"pair": "Cr–Cr", "distance_Å": 4.68, "neighbours": 2, "J_meV": -0.04}, {"pair": "Cr–Cr", "distance_Å": 5.11, "neighbours": 2, "J_meV": 0.05}, {"pair": "Cr–Cr", "distance_Å": 5.11, "neighbours": 4, "J_meV": 0.04}]}, "measured": ["Measured on CrF3 (R-3c): Curie-Weiss temperature -124 K.", "Measured on CrF3 (rhombohedral, R-3c): Curie-Weiss temperature -125 K."], "structure": {"cell": {"a": 5.118, "b": 8.85, "c": 4.678, "beta": 111.24}, "sites": [["Cr", "4g", 0, 0.1664, 0], ["F", "4i", 0.2136, 0, 0.2314], ["F", "8j", 0.243, 0.1807, 0.7699]], "relaxed_in": "r²SCAN+U+rVV10 (U = 1 eV on Cr)", "starting_structure": "a calculated one from the Open Quantum Materials Database"}, "ground_state": {"method": "r²SCAN+U+rVV10", "program": "dft", "energy_above_hull_meV_per_atom": 99, "magnetic_order": "ferromagnetic", "kind_of_order_is_decided_in_this_method": false}, "notes_on_the_results": {"notes": ["They are fitted to E = −Σ J e·e over pairs of unit vectors, so a positive J favours parallel spins. There are 7 couplings, out to 5.5 Å, which take in those of longer bonds. Of the couplings, 1 is too small to tell from none, and taken as none. The fit misses the energies by 0.03 meV per spin, where those energies span 12 meV per spin.", "All of one atom's couplings add up to: Cr +12.2 meV.", "Cooled in UppASD, the model ends in another collinear order, 0.20 meV per spin below this order. That gain is 3.2% of the cooled state's energy. In that state the Cr–Cr pairs at 4.68 Å that are parallel in this order have a mean cosine of −1.00.", "In a classical Monte Carlo (UppASD) the cooled state orders at 24 K, against 49 K in mean field. Since that state isn't the collinear order that was calculated, neither of its temperatures is given as a value.", "The remaining notes are on the crystal's structure and ground state.", "The crystal lies 99 meV per atom above another structure of this formula, a measured one (COD 2102652) in space group R-3c.", "The magnetic order is undecided, since the lowest states are too close to rank with confidence.", "The gap depends on the order: in r²SCAN+U+rVV10 and on the same k-points, another state, with opposed spins and no net moment, has a gap that is 0.10 eV wider."]}, "run_times": {"this_property": ["r²SCAN+U+rVV10 single point, 11 runs (spin-polarised): from 9 s (8 atoms, 96 k-points) to 23 s (16 atoms, 48 k-points) on 4 vCPUs (Intel Xeon), summing to 2.6 min.", "r²SCAN+U+rVV10 single point, 5 runs (16 atoms, 60 k-points, spin-polarised): 5 to 12 s each on 16 vCPUs (Intel Xeon), summing to 45 s.", "UppASD, classical Heisenberg Monte Carlo temperature scan with the model's ground state (2 spins and 13 couplings per cell, supercells of some thousands of spins): 36 s on 16 vCPUs (AMD EPYC).", "Together these used 32 vCPU-minutes."]}}